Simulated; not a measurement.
{"formula": "Am4Zr3O12", "space_group": "P-1", "property": "band gap", "method": {"name": "HSE06, without phonons or spin–orbit coupling", "program": "our DFT code", "known_error": "We have no test on such magnets, and in our tests on four magnetic dioxides of actinides HSE06 missed the measured gap by 0.3 eV on average."}, "notes": ["Whether the gap is direct is judged in the zone of the magnetic cell, which is twice as large as the crystal's primitive cell and folds its bands.", "With americium this gap may depend on the code: in our one test, of its diiodide, VASP's was 0.4 eV narrower than our DFT code's.", "Spin–orbit coupling, which is left out, splits a partly filled f shell, and may change this gap markedly.", "The remaining notes are on the crystal's structure and ground state.", "Nearly all the compounds of Am from which the hull is built are copies of like elements' compounds, so a missing competing phase is likelier than usual.", "A partly filled 5f shell has several states in r²SCAN, and a calculation can end in one that is up to 0.1 eV per atom above the lowest, with another gap and another ranking of the magnetic orders. In our tests against measurement, r²SCAN bound trivalent americium too weakly, by about 0.8 eV for each Am atom, and tetravalent by 0.4. So it can make americium divalent where it really isn't.", "The ground state's moments on americium are the spins alone, without the orbital moments that spin–orbit coupling brings. In trivalent americium, the usual kind, the orbital moment cancels the spin, so americium may really have no moment.", "r²SCAN puts the filled 5f levels of americium too high and the empty ones too low, so the real gap may be much wider than r²SCAN's, as it was by 1.5 to 2 eV in our tests of three dioxides.", "r²SCAN can choose the wrong magnetic order, or give one to a crystal that really has none."], "caution": "The crystal's structure or ground state is in some doubt; see the notes after the results.", "values": {"band_gap_eV": 2.92, "gap_type": "indirect, but nearly direct", "least_direct_gap_eV": 2.95, "band_gap_with_spin_orbit_eV": null}, "structure": {"cell": {"a": 6.458, "b": 6.509, "c": 6.681, "alpha": 99.35, "beta": 97.77, "gamma": 100.09}, "sites": [["Am", "2i", 0.2954, 0.1351, 0.6007], ["Am", "2i", 0.3879, 0.7017, 0.8679], ["Zr", "1a", 0, 0, 0], ["Zr", "2i", 0.1498, 0.5979, 0.3289], ["O", "2i", 0.0036, 0.6823, 0.8723], ["O", "2i", 0.0762, 0.8976, 0.293], ["O", "2i", 0.168, 0.4364, 0.5761], ["O", "2i", 0.3091, 0.0591, 0.9394], ["O", "2i", 0.3992, 0.8111, 0.5603], ["O", "2i", 0.4125, 0.5868, 0.1847]], "relaxed_in": "r²SCAN", "starting_structure": "a guess, made by putting other elements into another crystal's structure, with its cell estimated from like compounds, by learned potentials and a fit to DFT's volumes"}, "ground_state": {"method": "r²SCAN", "program": "our DFT code", "energy_above_hull_meV_per_atom": 15, "band_gap_eV": 0.51, "band_gap_with_spin_orbit_eV": 0.4, "magnetic_order": "antiferromagnetic"}, "notes_on_the_results": {"notes": ["HSE06 with spin–orbit coupling isn't set up here for magnets. The change that the coupling makes in r²SCAN would leave a gap of 2.81 eV, but what it does to this partly filled shell there needn't hold in HSE06.", "The remaining notes are on the crystal's structure and ground state.", "The ground state's band edges weren't searched for again with spin–orbit coupling, so its gap with that may be too wide."]}, "run_times": {"this_property": ["Our DFT code, HSE06 single point with band energies, 2 runs (38 atoms, 18 k-points, bands at 7 k-points, spin-polarised): 20 to 21 min each on 32 vCPUs (Intel Xeon).", "Our DFT code, PBEsol+U single point, 2 runs (38 atoms, 8 k-points, spin-polarised): 66 to 85 s each on 4 vCPUs (Intel Xeon).", "Our DFT code, PBEsol+U search for the lowest filling of the orbitals (38 atoms, 8 k-points, spin-polarised, light settings): 2.6 min on 16 vCPUs (Intel Xeon).", "Together these used 23 vCPU-hours."]}}